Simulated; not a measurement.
{"formula": "SrMg2S3", "space_group": "P-3m1", "property": "point defect", "of": {"defect": "S vacancy", "site": ["S", "1b", 0, 0, 0.5]}, "method": {"name": "HSE06 supercell at one k-point, with the atoms held where r²SCAN left them after a search in PBEsol, and corrected for its size", "program": "VASP 6.6.1, with our DFT code for the band gap and the permittivities, and pydefect 0.10.1 for the correction", "known_error": "Seven anion vacancies' levels were 0.5 eV from measured ones on average."}, "notes": ["The remaining notes are on the crystal's structure and ground state.", "The gap in r²SCAN is typically 20 to 30% too narrow, by our tests."], "caution": "Some of these results are doubtful; see the notes after them.", "values": {"host_band_gap_eV": 3.54, "stable_charges": [2, 1, 0], "further_charges_may_be_stable": true, "transition_levels": [{"charges": "+2/+1", "above_valence_band_eV": 2.33, "below_conduction_band_eV": 1.2}, {"charges": "+1/0", "above_valence_band_eV": 2.68, "below_conduction_band_eV": 0.86}]}, "structure": {"cell": {"a": 3.875, "c": 9.542}, "sites": [["Sr", "1a", 0, 0, 0], ["Mg", "2d", "1/3", "2/3", 0.3461], ["S", "1b", 0, 0, 0.5], ["S", "2d", "1/3", "2/3", 0.8029]], "relaxed_in": "r²SCAN", "starting_structure": "a calculated one from the Open Quantum Materials Database"}, "ground_state": {"method": "r²SCAN", "program": "our DFT code", "energy_above_hull_meV_per_atom": 76, "magnetic_order": "none"}, "notes_on_the_results": {"notes": ["Charges from +2 to 0 were calculated, in a supercell of 54 atoms whose images lie 11.6 Å apart. There, at one mean-value k-point, away from Γ, VASP relaxed eight defect structures with PBEsol, and then, with r²SCAN, the best at each charge that the defect held. A relaxation stops, often at its first step in the second functional, once it is predicted to gain under 4 meV more in the first or 8 meV in the second, and that gain is counted. One that runs out of steps may have up to 50 meV left. The size correction (after Kumagai and Oba) uses a static permittivity of 13.7 to 15.2 by axis. Of two sites it is on the one that is lowest at a charge of +2, by 0.68 eV in PBEsol. Its other charges were started only there, and on another site its levels may differ.", "VASP then ran HSE06 on three of the defect's structures and on the perfect cell, with the atoms held. Those are the states that were stable in r²SCAN or might become so, and the hybrid hasn't tested any other charge. The valence-band top is the perfect cell's highest level, moved by r²SCAN's step from its k-point to the true top, and the gap of 3.5 eV is HSE06's by our DFT code.", "As the Fermi level rises through the gap, the defect's charge goes from +2 to +1, then 0. (+2/+1) lies 2.33 eV above the valence-band top and 1.20 eV below the conduction-band bottom. (+1/0) lies 2.68 eV above the valence-band top and 0.86 eV below the conduction-band bottom. No negative state was found to be stable in the gap.", "Counting from the valence-band top, the study from r²SCAN's energies, in the same gap, has (+2/+1) at 2.36 eV; (+1/0) at 2.78 eV.", "At a charge of +2, its 6 nearest Mg (at first 2.68 Å away) move about 0.3 Å outwards. At a charge of +1, with one unpaired electron, its 6 nearest Mg (at first 2.68 Å away) move about 0.15 Å outwards. At a charge of 0, its 6 nearest Mg (at first 2.68 Å away) move by under 0.05 Å on average.", "No run was made at a negative charge, since the search stops where PBEsol shows no level of the defect's own for more electrons, so such a state isn't ruled out.", "HSE06 often makes so wide a gap too narrow, by a few tenths of an eV or, in the widest, by over 2 eV, so levels may lie further from one edge or both than is given, and one just inside the true gap may be missed."]}, "run_times": {"this_property": ["Our DFT code, r²SCAN single point (6 atoms, 72 k-points): 7 s on 4 vCPUs (Intel Xeon).", "Our DFT code, HSE06 single point with band energies (6 atoms, 50 k-points, bands at 2 k-points): 9 s on 16 vCPUs (AMD EPYC).", "Our DFT code, r²SCAN single point with band energies (6 atoms, 144 k-points, bands at 4 k-points): 8 s on 4 vCPUs (Intel Xeon).", "Our DFT code, r²SCAN DFPT Γ-point phonons, permittivity and Born charges with their ground state (6 atoms, 72 k-points, further k-points of its own for the field's response): 21 s on 4 vCPUs (Intel Xeon).", "pydefect, finite-size charge corrections, 9 runs: 2 to 3 s each on 4 vCPUs (AMD EPYC), summing to 22 s.", "Its runs, timed or not, include those on the perfect crystal, and the semilocal search for the defect's structures."]}}